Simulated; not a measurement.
{"formula": "LuBiO3", "space_group": "C2/c", "property": "point defect", "of": {"defect": "Mg on Lu's site", "site": ["Lu", "4c", 0.25, 0.25, 0]}, "method": {"name": "r²SCAN supercell at one k-point, searched from several starting structures in PBEsol, corrected for its size, and set against HSE06's band edges", "program": "VASP 6.6.1, with our DFT code for the band edges and the permittivity, and pydefect 0.10.1 for the correction", "known_error": "Twenty-four acceptors' levels were 0.26 eV from measured ones on average, and mostly too deep; formation energies were 0.5 eV off for Schottky and Frenkel pairs, nearly all in halides, and a like calculation of neutral oxygen vacancies was 0.8 eV off."}, "notes": ["The band edges are HSE06's, by our DFT code, 4.1 eV apart. Aligned by the mean electrostatic potential, HSE06's valence-band top lies 0.59 eV below r²SCAN's, and its conduction-band bottom 0.20 eV above r²SCAN's, whose gap is 3.32 eV with the supercell's settings. These values leave out spin–orbit coupling, which narrows the ground state's gap by 0.31 eV. Unless it is said below, a deep level stays put while those edges move, so its depth changes by that edge's shift.", "Only the nearest neighbours are listed, so longer bonds may be left out.", "The remaining notes are on the crystal's structure and ground state.", "With spin–orbit coupling a gap in r²SCAN is usually too narrow, so it needn't be nearer the real one than the gap without."], "caution": "Some of these results are doubtful; see the notes after them.", "values": {"stable_charges": null, "transition_levels": null, "formation_energy_with_fermi_level_at_valence_band_top_eV": null, "formation_energy_with_fermi_level_in_mid_gap_eV": null}, "structure": {"cell": {"a": 10.25, "b": 6.096, "c": 10.459, "beta": 108.45}, "sites": [["Lu", "4c", 0.25, 0.25, 0], ["Lu", "4e", 0, 0.2497, 0.25], ["Bi", "8f", 0.1362, 0.1689, 0.6347], ["O", "8f", 0.0774, 0.1713, 0.0792], ["O", "8f", 0.1489, 0.0356, 0.8274], ["O", "8f", 0.1673, 0.4593, 0.368]], "relaxed_in": "r²SCAN", "starting_structure": "a calculated one from the Alexandria database"}, "ground_state": {"method": "r²SCAN", "program": "our DFT code", "energy_above_hull_meV_per_atom": 31, "magnetic_order": "none"}, "notes_on_the_results": {"notes": ["Charges from +3 to −1 were calculated, in a supercell of 60 atoms whose images lie 10.3 Å apart. There, at one mean-value k-point, away from Γ, VASP relaxed 19 defect structures with PBEsol, and then, with r²SCAN, the best at each charge that the defect held. A relaxation stops, often at its first step in the second functional, once it is predicted to gain under 4 meV more in the first or 8 meV in the second, and that gain is counted. One that runs out of steps may have up to 50 meV left. The size correction (after Kumagai and Oba) uses a static permittivity of 14 to 41 by axis. Of two sites it is on the one that is lowest at a charge of −1, by 0.05 eV in PBEsol. Its other charges were started only there, and on another site its levels may differ.", "The defect's levels aren't settled, since at a charge of +3 the whole cell rearranged. Started from the same rearrangement, the perfect supercell gains nothing that matters in PBEsol, so the rearrangement is the defect's own, and reaches too far for this cell.", "The study goes on without counting those runs of the defect, so none of the numbers below is settled. As the Fermi level rises through the gap, the defect's charge goes from +2 to 0, then −1. (+2/0) lies 0.52 eV above the valence-band top and 3.58 eV below the conduction-band bottom. It takes more than one electron at once (negative U), and there the charge +1 lies 0.28 eV higher. (0/−1) lies 0.77 eV above the valence-band top and 3.33 eV below the conduction-band bottom: its hole traps itself on a single O (one with 1 Bi, 1 Lu and 1 Mg neighbours). That comes from the closed shell's own orbital, counted from the band edge, which avoids the self-interaction that spreads such a carrier. This level moves with that edge, so HSE06's shift is no part of its depth. A missing state could only deepen the acceptor level.", "At a charge of −1, it has 6 O at 2.14 to 2.20 Å, where Lu had 6 O at 2.20 to 2.24 Å. At a charge of +2, with one unpaired electron and 79% of the atoms' spin on two O, it has 5 O at 1.97 to 2.17 Å, where Lu had 6 O at 2.20 to 2.24 Å (of which 1 O is now 2.54 Å away), and lies 0.5 Å off the site, and one O atom has moved 1.5 Å off its site, and two O have formed a bond of 1.37 Å. At a charge of 0 the defect has the trapped hole. 65% of its orbital is on one O, with 9% on another O nearby. The first O's bond to Bi, of 2.13 Å, lengthens by 0.13 Å, its bond to Mg, of 2.14 Å, lengthens by 0.06 Å, and its bond to Lu, of 2.31 Å, lengthens by 0.09 Å.", "Formation energy, not settled: 0.31 eV with the Fermi level in mid-gap (0.54 eV at the valence-band top and −1.74 eV at the conduction-band bottom), under the conditions of growth that favour the defect most, with chemical potentials, counted from the elements at 0 K, of −4.85 eV for Mg and −8.00 eV for Lu, in equilibrium with O₂ gas at 1000 K and 1 bar, solid Lu₂O₃ from the Materials Project and solid MgO from the Materials Project. Where the energy is below zero, the defect would form until it had moved the Fermi level. These energies put the crystal 31 meV per atom above its competing phases of other formulas, so it is taken as level with them, which narrows the chemical potentials' range or fixes them.", "At a charge of 0 the defect can capture an electron from the conduction-band bottom, which frees 3.33 eV. Its luminescence isn't settled, since its levels aren't, so these numbers are only for information. The atoms then move, by 3.8 amu^½ Å in mass-weighted distance, and give 0.92 eV to phonons, so the emission peaks at 2.41 eV. Of that relaxation, 0.33 eV is the correction for the cell's size, mostly for the ions' polarisation beyond it. The motion and its forces are only those within the cell. By the forces that set off that motion, the phonons' mean energy is 43 meV, and so the Huang–Rhys factor is 21. That makes the band 0.47 eV wide at half its height in the cold, and 0.57 eV at 300 K. The two states' parabolas cross 1.6 eV up, which is the classical barrier to capture without light. Any error in HSE06's gap passes into these energies.", "At a charge of +3 at least one starting structure didn't settle, or rearranged the whole cell, and is left out.", "These further numbers aren't settled. A state at a charge of +3 isn't counted, since the whole cell rearranged. If it is counted, then by r²SCAN's own states, at +3, +2, +1 and −1, without the trapped one, (+3/−1) lies 0.90 eV above the valence-band top.", "The remaining notes are on the crystal's structure and ground state.", "The crystal's relaxation began in space group Cc with 20 atoms in the primitive cell, and ended within 0.03 Å of the higher symmetry of space group C2/c.", "Without spin–orbit coupling, a wide gap in r²SCAN of an oxide of Bi is typically within about 10% of the measured edge of absorption."]}, "run_times": {"this_property": ["Our DFT code, r²SCAN single point (20 atoms, 32 k-points): 19 s on 4 vCPUs (Intel Xeon).", "Our DFT code, r²SCAN single point (20 atoms, 120 k-points): 14 s on 16 vCPUs (AMD EPYC).", "Our DFT code, HSE06 single point with band energies (20 atoms, 18 k-points, bands at 4 k-points): 99 s on 16 vCPUs (AMD EPYC).", "Our DFT code, r²SCAN single point with band energies (20 atoms, 64 k-points, bands at 4 k-points): 33 s on 4 vCPUs (Intel Xeon).", "Our DFT code, r²SCAN DFPT Γ-point phonons, permittivity and Born charges with their ground state (20 atoms, 32 k-points, further k-points of its own for the field's response): 71 s on 16 vCPUs (AMD EPYC).", "Our DFT code, r²SCAN DFPT Γ-point phonons with their ground state (20 atoms, 108 k-points): 2.6 min on 16 vCPUs (AMD EPYC).", "pydefect, finite-size charge corrections, 26 runs: 1 to 3 s each on 4 vCPUs, summing to 57 s.", "Its runs, timed or not, include those on the perfect crystal, and any on an element, but not those behind its hull of competing phases."]}}